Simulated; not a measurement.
{"formula": "LaIr4Ge6", "space_group": "I-42m", "property": "relaxed structure and formation energy", "method": {"name": "r²SCAN", "program": "our DFT code", "known_error": "On alloys and other crystals with few anions or none in our tests, it missed measured formation enthalpies by 0.05 eV per atom and volumes by 1.5% on average. Its competing phases and elements may have used any of our builds. Put on one zero, their energies agreed within 0.13 meV per atom in nine of ten, but about one magnetic run in fifty ended in another state."}, "notes": ["A learned potential took the relaxation's first steps, and DFT finished it. No distortion of lower symmetry was looked for, except any that an order of spins or orbitals brings, so the crystal may be unstable against one.", "The values with spin–orbit coupling rest on a further run, with no atom moved. All the others leave it out. In our tests on six compounds, our DFT code and VASP differed by 0.01 eV per atom on average in the coupling's effect on the formation energy.", "The hull is built from a list of measured and predicted phases of these elements, in the same method. Most of those were relaxed by a learned potential and then loosely by DFT, which in a few left the potential's cell as it was.", "In our tests the cohesive energies of 22 transition metals missed by 0.4 eV per atom on average, and a compound carries its elements' errors in proportion.", "The states at the Fermi level are averaged over about 0.1 eV.", "A label such as Ge1 counts that element's sites, in the structure's order.", "The formation energy is relative to double hcp La, fcc Ir and diamond Ge.", "Our list of phases has no other structure of this formula, so none was compared."], "values": {"formation_energy_eV_per_atom": -0.532, "energy_above_hull_meV_per_atom": 32, "cohesive_energy_eV_per_atom": 5.6, "band_gap_eV": 0.0, "states_at_fermi_level_per_eV_per_atom": 0.2, "unenhanced_sommerfeld_coefficient_mJ_per_K2_per_mol_of_atoms": 0.48, "density_g_per_cm3": 11.15, "volume_Å3_per_atom": 18.18, "magnetic_order": "none", "formation_energy_with_spin_orbit_eV_per_atom": -0.516, "band_gap_with_spin_orbit_eV": 0.0, "states_at_fermi_level_with_spin_orbit_per_eV_per_atom": 0.21, "dimensions_of_bonding": 3, "is_polar": false, "nearest_neighbours_Å": {"Ir–Ge": 2.4, "La–Ir": 3.11}, "neighbours": {"La": "4 Ir at 3.11 Å and 12 Ge (4 at 3.18, 4 at 3.34 and 4 at 3.57 Å)", "Ir": "6 Ge at 2.40 to 2.58 Å, 2 Ir at 2.90 Å and 1 La at 3.11 Å", "Ge1": "4 Ir at 2.58 Å, 4 Ge at 3.02 Å and 2 La at 3.34 Å", "Ge2": "4 Ir (1 at 2.40, 1 at 2.52 and 2 at 2.53 Å), 3 Ge (2 at 3.02 and 1 at 3.22 Å) and 2 La at 3.18 and 3.57 Å"}, "lowest_mixture_of_other_formulas": [{"formula": "Ir4Ge5", "space_group": "P-4c2", "share_of_atoms": 0.545, "formation_energy_eV_per_atom": -0.355, "structure_is_from": "the Materials Project"}, {"formula": "La2Ir3Ge5", "space_group": "Ibam", "share_of_atoms": 0.303, "formation_energy_eV_per_atom": -0.833, "structure_is_from": "the Materials Project"}, {"formula": "LaIrGe3", "space_group": "I4mm", "share_of_atoms": 0.151, "formation_energy_eV_per_atom": -0.774, "structure_is_from": "the Materials Project"}], "energy_above_that_mixture_meV_per_atom": 32}, "structure": {"cell": {"a": 6.689, "c": 8.94}, "sites": [["La", "2a", 0, 0, 0], ["Ir", "8i", 0.1817, 0.1817, 0.4115], ["Ge", "4c", 0, 0.5, 0], ["Ge", "8i", 0.1701, 0.1701, 0.693]], "relaxed_in": "r²SCAN", "before_relaxation": {"source": "a calculated one from the Alexandria database", "space_group": "I-42m", "cell": {"a": 6.734, "c": 9.037}, "sites": [["La", "2a", 0, 0, 0], ["Ir", "8i", 0.1817, 0.1817, 0.4117], ["Ge", "4c", 0, 0.5, 0], ["Ge", "8i", 0.1704, 0.1704, 0.6938]]}}, "notes_on_the_results": {"notes": ["The relaxed crystal is itself among the listed phases, one from Alexandria.", "No lower state came from starting with parallel spins."]}, "run_times": {"relaxation_and_ground_state": ["The learned potential PET-MAD, first guess at the structure, which DFT may not use (11 atoms): 13 s on 4 vCPUs (AMD EPYC).", "Our DFT code, r²SCAN single point, 5 runs (11 atoms): from 12 s (192 k-points, light settings) to 23 s (432 k-points) on 4 vCPUs (AMD EPYC), summing to 89 s.", "Our DFT code, r²SCAN relaxation (11 atoms, 192 k-points, 5 steps): 11 s on 16 vCPUs (AMD EPYC).", "Our DFT code, r²SCAN single point with band energies (11 atoms, 6×6×6 k-mesh, bands at 106 k-points): 12 s on 16 vCPUs (AMD EPYC).", "Our DFT code, r²SCAN single point with density of states (11 atoms, 5×5×5 k-mesh, 10×10×10 k-mesh for the density of states): 26 s on 4 vCPUs (AMD EPYC).", "Our DFT code, r²SCAN+SOC single point with density of states (11 atoms, 5×5×5 k-mesh, 10×10×10 k-mesh for the density of states): 30 s on 16 vCPUs (AMD EPYC).", "Together these used 23 vCPU-minutes."]}}